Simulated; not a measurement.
{"formula": "C4H6CoN14", "space_group": "P-1", "property": "orbital make-up of the electronic states", "method": {"name": "r²SCAN+rVV10, with Löwdin's projections of the states", "program": "our DFT code", "known_error": "In our tests on 61 crystals, our DFT code and VASP agreed within 0.05 eV on a centre and 1 point on a share nine times in ten, but another choice of orbitals often changes a share by 10 to 60% of itself, and typically moves a centre by 0.1 eV, or by 0.3 for an early metal's d and 0.7 for a metal's p."}, "notes": ["Our DFT code projects the states on free atoms' orbitals, made orthogonal by Löwdin's method, and our own script averages over energy, so counts and shares are approximate.", "A shell's centre is the mean energy of the middle 80% of its filled states, over all its element's atoms, and its marks are the means around their 10% and 90% points. Its count includes its share of the bonds, so a formally empty shell has one too.", "Energies are from the valence-band top, and states are counted down to −12 eV. A shell may have gaps between its marks, so its centre is a mean and needn't be a level. Weight in a distant band can pull a mark far out, and the centre too.", "The shares of the highest filled and the lowest empty state are means over any states that are degenerate with them. Those within 0.3 eV can differ, since a flatter band nearby can outweigh that state.", "The rest of the states lies in shells that aren't named, such as most elements' outer s, or in no orbital, as between the atoms. Most metals' empty p shells aren't projected on, so their neighbours' counts and shares take in part of that weight.", "The remaining notes are on the crystal's structure and ground state.", "r²SCAN makes azides too stable beside N₂. So an azide can seem stable though the real one would release energy by giving off N₂.", "Without a U, the gap in r²SCAN+rVV10 of a compound with moments on an open d shell can be several times too narrow.", "r²SCAN+rVV10 can choose the wrong magnetic order, or give one to a crystal that really has none."], "caution": "Some of these results are doubtful; see the notes after them.", "structure": {"cell": {"a": 6.559, "b": 8.867, "c": 9.338, "alpha": 76.11, "beta": 88.14, "gamma": 70.22}, "sites": [["Co", "1a", 0, 0, 0], ["Co", "1f", 0.5, 0, 0.5], ["C", "2i", 0.0121, 0.2311, 0.4286], ["C", "2i", 0.2302, 0.2465, 0.8798], ["C", "2i", 0.3284, 0.5225, 0.6618], ["C", "2i", 0.3891, 0.4772, 0.8261], ["N", "2i", 0.0446, 0.4731, 0.3527], ["N", "2i", 0.0974, 0.6088, 0.6267], ["N", "2i", 0.1135, 0.8897, 0.2203], ["N", "2i", 0.1347, 0.2679, 0.0977], ["N", "2i", 0.1367, 0.1836, 0.9944], ["N", "2i", 0.2189, 0.2126, 0.4418], ["N", "2i", 0.2225, 0.3788, 0.0491], ["N", "2i", 0.2333, 0.3651, 0.3935], ["N", "2i", 0.2634, 0.8897, 0.2853], ["N", "2i", 0.2957, 0.8674, 0.9184], ["N", "2i", 0.2824, 0.3678, 0.9118], ["N", "2i", 0.3167, 0.8821, 0.7909], ["N", "2i", 0.334, 0.8929, 0.6639], ["N", "2i", 0.4167, 0.8817, 0.3525], ["H", "2i", 0.0629, 0.8623, 0.5484], ["H", "2i", 0.2597, 0.2079, 0.7779], ["H", "2i", 0.3421, 0.5859, 0.8713], ["H", "2i", 0.3745, 0.4132, 0.6173], ["H", "2i", 0.4148, 0.6039, 0.6067], ["H", "2i", 0.4351, 0.5838, 0.1571]], "relaxed_in": "r²SCAN+rVV10", "starting_structure": "a measured one from the Crystallography Open Database"}, "values": {"filled_shells": {"Co 3d": {"electrons_per_atom": 7.3, "centre_eV": -1.95, "lower_mark_eV": -5.3, "upper_mark_eV": -0.1}, "C 2p": {"electrons_per_atom": 2.5, "centre_eV": -6.85, "lower_mark_eV": -10.0, "upper_mark_eV": -3.3}, "N 2p": {"electrons_per_atom": 3.0, "centre_eV": -5.35, "lower_mark_eV": -8.9, "upper_mark_eV": -1.5}, "H 1s": {"electrons_per_atom": 0.6, "centre_eV": -7.34, "lower_mark_eV": -10.3, "upper_mark_eV": -4.5}}, "shares_within_0.3_eV_of_the_valence_band_top_percent": {"Co 3d": 72, "N 2p": 25, "C 2p": 1, "the rest": 2}, "shares_within_0.3_eV_of_the_conduction_band_bottom_percent": {"Co 3d": 84, "N 2p": 13, "C 2p": 1, "the rest": 2}, "shares_of_the_highest_filled_state_percent": {"Co 3d": 75, "N 2p": 22, "C 2p": 1, "the rest": 2}, "shares_of_the_lowest_empty_state_percent": {"Co 3d": 85, "N 2p": 12, "C 2p": 1, "the rest": 2}}, "ground_state": {"method": "r²SCAN+rVV10", "program": "our DFT code", "energy_above_hull_meV_per_atom": 370, "magnetic_order": "antiferromagnetic"}, "notes_on_the_results": {"notes": ["What a shell has below the lowest energy that is counted, as in the 2s bands of N, O and F, is left out, so its count can be short. That limit may run through a band here, so the marks and centres of H 1s may depend on it.", "The remaining notes are on the crystal's structure and ground state.", "Its volume ends 5% smaller than in the measured structure from which it began."]}, "run_times": {"this_property": ["Our DFT code, r²SCAN+rVV10 single point with density of states, with its SCF unconverged (100 atoms, 3×3×3 k-mesh, 252-point k-mesh for the density of states, spin-polarised): 12 min on 16 vCPUs (AMD EPYC).", "Our DFT code, r²SCAN+rVV10 single point with density of states (100 atoms, 3×3×3 k-mesh, 252-point k-mesh for the density of states, spin-polarised): 20 min on 32 vCPUs (AMD EPYC).", "Together these used 14 vCPU-hours."]}}